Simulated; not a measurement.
{"formula": "ZrNi", "space_group": "Cmcm", "property": "relaxed structure and ground state", "method": {"name": "rVV10", "program": "VASP 6.6.1", "in_general": "The crystal is relaxed with density functional theory in VASP, a plane-wave PAW code, using rVV10, a nonlocal van der Waals functional, with spin. DFT starts from a learned potential's guess (PET-MAD or PET-OMat) where that lies near the starting structure, and from the starting structure too where the guess goes far. A few collinear magnetic orders are tried wherever a moment survives, and the relaxation keeps the starting symmetry unless such an order lowers it. All this is at 0 K, for perfectly ordered crystals, without zero-point energy, spin–orbit coupling or a Hubbard U. VASP gives the energies, forces and stresses, and our own optimiser moves the atoms and the cell, with the stress corrected for the finite cutoff."}, "structure": {"cell": {"a": 3.318, "b": 10.029, "c": 4.103}, "sites": [["Zr", "4c", 0, 0.1393, 0.25], ["Ni", "4c", 0, 0.4163, 0.25]], "relaxed_in": "rVV10", "starting_structure": "a measured one from the Crystallography Open Database", "before_relaxation": {"space_group": "Cmcm", "cell": {"a": 3.268, "b": 9.937, "c": 4.101}, "sites": [["Zr", "4c", 0, 0.1391, 0.25], ["Ni", "4c", 0, 0.4183, 0.25]]}}, "values": {"volume_Å3_per_atom": 17.07, "density_g_per_cm3": 7.29, "formation_energy_eV_per_atom": -0.47, "band_gap_eV": 0.0, "magnetic_order": "none"}, "measured": ["Measured at an unlisted temperature: a = 3.268 Å, b = 9.937 Å and c = 4.101 Å (Kirkpatrick et al., Acta Crystallographica 15, 252, 1962; COD 2310219). The relaxed volume is 2.5% larger. In the measured cell, the relaxed fractional coordinates put every atom within 0.02 Å of its measured place."], "notes_on_the_results": {"notes": ["Relaxed ZrNi: space group Cmcm, 4 atoms in the primitive cell, 17.07 Å³ per atom, 7.29 g/cm³", "Neighbours: Zr has 7 Ni (4 at 2.70 and 3 at 2.78 Å) and 8 Zr (2 at 3.32, 4 at 3.45 and 2 at 3.47 Å). Ni has 2 Ni at 2.65 Å and 7 Zr (4 at 2.70 and 3 at 2.78 Å).", "Formation energy: −0.470 eV per atom, from hcp Zr (space group P6_3/mmc) and ferromagnetic fcc Ni (space group Fm-3m).", "Magnetism: no moments. No lower state came from starting with parallel or opposed spins.", "Band gap (rVV10): none, so it is a metal. The density of states at the Fermi level, averaged over about 0.1 eV, is 0.67 per eV per atom."]}, "run_times": {"this_calculation": ["VASP, rVV10 single point, 11 runs (light settings): from 32 s (4 atoms, 320 k-points) to 3.0 min (8 atoms, 192 k-points, spin-polarised) on 16 vCPUs, summing to 16 min.", "The learned potential PET-OMat, finite-difference Hessian to precondition DFT's relaxation, 2 runs (4 atoms): 11 to 13 s each on 4 vCPUs (Intel Xeon).", "VASP, rVV10 relaxation, 2 runs (4 atoms, 3 steps): 2.6 min (270 k-points) and 7.5 min (1,600 k-points) on 16 vCPUs (AMD EPYC).", "VASP, rVV10 single point with band energies (4 atoms, 648 k-points, bands at 261 k-points): 2.8 min on 16 vCPUs (AMD EPYC).", "Together these used 7.6 vCPU-hours."]}}